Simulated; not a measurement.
{"formula": "Sc6Hf3Zr", "space_group": "P2_1/m", "property": "Bader charges", "method": {"name": "r²SCAN, with Bader's analysis of the density", "program": "our DFT code", "known_error": "In our tests on over 100 crystals, our DFT code's and VASP's mean charges of an element differed by 0.01 e in the median, and by about 0.3 e at most, in perchlorates, where our DFT code's match a calculation with all the electrons."}, "notes": ["Sites are numbered by element in the order of the structure's list, and are given only where an element's atoms differ by 0.05 e or more.", "A Bader charge is not an oxidation state: in a salt it's usually smaller, and in an alloy it also counts how the atoms share the space.", "Our own script averages the atoms' charges, and gives any maximum of the density on a bond between two like atoms of a non-metal or metalloid to those atoms.", "Electrons between the atoms, as in an electride, count as an atom's unless the density has a maximum there.", "The values leave out spin–orbit coupling."], "caution": "The crystal's structure or ground state is in some doubt; see the notes after the results.", "structure": {"cell": {"a": 10.155, "b": 3.187, "c": 15.426, "beta": 109.03}, "sites": [["Sc", "2e", 0.0359, 0.25, 0.1031], ["Sc", "2e", 0.1504, 0.25, 0.7963], ["Sc", "2e", 0.4318, 0.25, 0.3896], ["Sc", "2e", 0.5652, 0.25, 0.1019], ["Sc", "2e", 0.6581, 0.25, 0.8154], ["Sc", "2e", 0.7529, 0.25, 0.5025], ["Hf", "2e", 0.2496, 0.25, 0.9973], ["Hf", "2e", 0.8537, 0.25, 0.6993], ["Hf", "2e", 0.9628, 0.25, 0.3959], ["Zr", "2e", 0.3367, 0.25, 0.6831]], "relaxed_in": "r²SCAN", "starting_structure": "a calculated one from the Alexandria database"}, "values": {"mean_charges_e": {"Sc": 0.99, "Hf": -1.53, "Zr": -1.33}, "charges_of_unlike_sites_e": {"Sc1": 1.14, "Sc2": 0.85, "Sc3": 1.04, "Sc4": 1.11, "Sc5": 0.9, "Sc6": 0.89, "Hf1": -2.25, "Hf2": -1.97, "Hf3": -0.37}, "mean_basin_volumes_Å3": {"Sc": 15.7, "Hf": 35.2, "Zr": 36.2}}, "ground_state": {"method": "r²SCAN", "program": "our DFT code", "energy_above_hull_meV_per_atom": 68, "magnetic_order": "antiferromagnetic", "kind_of_order_is_decided_in_this_method": false}, "notes_on_the_results": {"notes": ["The remaining notes are on the crystal's structure and ground state.", "The magnetic order is undecided, since the lowest states are too close to rank with confidence. DFT often gives a metal weak moments that the real one lacks, so this one's may not be real."]}, "run_times": {"this_property": ["Our DFT code, r²SCAN single point with Bader charges (40 atoms, 96 k-points, spin-polarised): 23 min on 16 vCPUs (Intel Xeon)."]}}